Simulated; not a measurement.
{"series": "A free film of a compound in the phase rutile (P4₂/mnm) with (101) faces, 6 layers of cations thick, at its crystal's own lattice, bare", "what_changes": "the compound", "about": "These values are gathered from the members' own records, and the series may have further members that aren't given here. A pair of members is compared in the methods that have both. The methods disagree on it if two put it in opposite orders, each by more than any stated margin, and it's otherwise too close to tell if one is within that margin. Signs are counted likewise. A percentage is null where the mean size is within the margin. Agreement between methods doesn't show that they're right.", "quantities": [{"quantity": "the mean surface energy of its two faces, in J/m²", "methods_and_checks": ["Single points, in VASP unless another code is named, on r²SCAN+rVV10 structures that the learned potential PET-MAD searched, at 0 K with static nuclei. One-shot HSE06 is HSE06's energy and levels on r²SCAN+rVV10's orbitals, without self-consistency. r²SCAN+rVV10's bare surface energies, as means over Wulff shapes, against 17 measured on oxides, nearly all by calorimetry on powders: 28% off on average (our mark is 25%), and 7 are too large in size; the changes between them are 79% off (mark 50%), and 37 of 49 go the right way. This missed our marks. The measurements disagree too: monoclinic ZrO2 has 3.45 J/m² by its heat of solution (Radha et al., 2009), and 1.93 by that of adsorbing water (Drazin and Castro, 2015). r²SCAN+rVV10's shifts of the outer atoms, against 18 from diffraction on TiO2, Al2O3, MgO and ZnO: 64% off on average (our mark is 40%), and 12 are too large in size; 16 of 18 have the right sign. This missed our marks. A search with twice the effort, from another seed, found a lower form, by over 0.02 J/m², in 0 of 40 bare films that keep their phase. The largest gain was 0.00 J/m², or 0% of their mean surface energy. The records give the forms so found, but a film with no such start may have missed as much."], "members": [{"member": "TiO2", "r²SCAN+rVV10": 1.463, "r²SCAN": 1.239, "PBEsol": 1.128, "LDA": 1.364, "one-shot HSE06": 1.104, "HSE06": 1.116}, {"member": "SnO2", "r²SCAN+rVV10": 1.932, "r²SCAN": 1.723, "PBEsol": 1.557, "LDA": 1.8, "one-shot HSE06": 1.64}, {"member": "GeO2", "r²SCAN+rVV10": 2.064, "r²SCAN": 1.791, "PBEsol": 1.607, "LDA": 1.944, "one-shot HSE06": 1.602}], "agreement": {"margin": 0.02, "all methods": {"on_each_member's_sign": {"agree": 3, "disagree": 0}, "on_each_pair's_order": {"agree": 2, "disagree": 1}}, "r²SCAN against r²SCAN+rVV10": {"on_each_member's_sign": {"agree": 3, "disagree": 0}, "on_each_pair's_order": {"agree": 3, "disagree": 0}, "mean_difference": -0.235, "mean_absolute_difference_as_percent_of_the_mean_size": 12.9, "mean_absolute_difference_in_changes_between_members_as_percent_of_their_mean_size": 10.6}, "PBEsol against r²SCAN+rVV10": {"on_each_member's_sign": {"agree": 3, "disagree": 0}, "on_each_pair's_order": {"agree": 3, "disagree": 0}, "mean_difference": -0.389, "mean_absolute_difference_as_percent_of_the_mean_size": 21.4, "mean_absolute_difference_in_changes_between_members_as_percent_of_their_mean_size": 20.3}, "LDA against r²SCAN+rVV10": {"on_each_member's_sign": {"agree": 3, "disagree": 0}, "on_each_pair's_order": {"agree": 3, "disagree": 0}, "mean_difference": -0.117, "mean_absolute_difference_as_percent_of_the_mean_size": 6.4, "mean_absolute_difference_in_changes_between_members_as_percent_of_their_mean_size": 5.5}, "one-shot HSE06 against r²SCAN+rVV10": {"on_each_member's_sign": {"agree": 3, "disagree": 0}, "on_each_pair's_order": {"agree": 2, "disagree": 1}, "mean_difference": -0.371, "mean_absolute_difference_as_percent_of_the_mean_size": 20.4, "mean_absolute_difference_in_changes_between_members_as_percent_of_their_mean_size": 28.3}}}, {"quantity": "the film's energy over the compound's usual crystal, in meV per cation", "methods_and_checks": ["Single points, in VASP unless another code is named, on r²SCAN+rVV10 structures that the learned potential PET-MAD searched, at 0 K with static nuclei. One-shot HSE06 is HSE06's energy and levels on r²SCAN+rVV10's orbitals, without self-consistency. r²SCAN+rVV10's bare surface energies, as means over Wulff shapes, against 17 measured on oxides, nearly all by calorimetry on powders: 28% off on average (our mark is 25%), and 7 are too large in size; the changes between them are 79% off (mark 50%), and 37 of 49 go the right way. This missed our marks. The measurements disagree too: monoclinic ZrO2 has 3.45 J/m² by its heat of solution (Radha et al., 2009), and 1.93 by that of adsorbing water (Drazin and Castro, 2015). r²SCAN+rVV10's shifts of the outer atoms, against 18 from diffraction on TiO2, Al2O3, MgO and ZnO: 64% off on average (our mark is 40%), and 12 are too large in size; 16 of 18 have the right sign. This missed our marks. A search with twice the effort, from another seed, found a lower form, by over 0.02 J/m², in 0 of 40 bare films that keep their phase. The largest gain was 0.00 J/m², or 0% of their mean surface energy. The records give the forms so found, but a film with no such start may have missed as much."], "members": [{"member": "TiO2", "r²SCAN+rVV10": 380.2, "r²SCAN": 322.0, "PBEsol": 293.3, "LDA": 354.5, "one-shot HSE06": 287.0, "HSE06": 290.2}, {"member": "SnO2", "r²SCAN+rVV10": 546.3, "r²SCAN": 487.3, "PBEsol": 440.2, "LDA": 509.2, "one-shot HSE06": 463.9}, {"member": "GeO2", "r²SCAN+rVV10": 497.4, "r²SCAN": 431.6, "PBEsol": 387.3, "LDA": 468.4, "one-shot HSE06": 386.0}], "agreement": {"margin": 3.0, "all methods": {"on_each_member's_sign": {"agree": 3, "disagree": 0}, "on_each_pair's_order": {"agree": 3, "disagree": 0}}, "r²SCAN against r²SCAN+rVV10": {"on_each_member's_sign": {"agree": 3, "disagree": 0}, "on_each_pair's_order": {"agree": 3, "disagree": 0}, "mean_difference": -61.0, "mean_absolute_difference_as_percent_of_the_mean_size": 12.9, "mean_absolute_difference_in_changes_between_members_as_percent_of_their_mean_size": 4.6}, "PBEsol against r²SCAN+rVV10": {"on_each_member's_sign": {"agree": 3, "disagree": 0}, "on_each_pair's_order": {"agree": 3, "disagree": 0}, "mean_difference": -101.0, "mean_absolute_difference_as_percent_of_the_mean_size": 21.3, "mean_absolute_difference_in_changes_between_members_as_percent_of_their_mean_size": 14.0}, "LDA against r²SCAN+rVV10": {"on_each_member's_sign": {"agree": 3, "disagree": 0}, "on_each_pair's_order": {"agree": 3, "disagree": 0}, "mean_difference": -30.6, "mean_absolute_difference_as_percent_of_the_mean_size": 6.4, "mean_absolute_difference_in_changes_between_members_as_percent_of_their_mean_size": 6.9}, "one-shot HSE06 against r²SCAN+rVV10": {"on_each_member's_sign": {"agree": 3, "disagree": 0}, "on_each_pair's_order": {"agree": 3, "disagree": 0}, "mean_difference": -95.7, "mean_absolute_difference_as_percent_of_the_mean_size": 20.2, "mean_absolute_difference_in_changes_between_members_as_percent_of_their_mean_size": 17.5}}}, {"quantity": "the film's gap, in eV", "methods_and_checks": ["Single points, in VASP unless another code is named, on r²SCAN+rVV10 structures that the learned potential PET-MAD searched, at 0 K with static nuclei. One-shot HSE06 is HSE06's energy and levels on r²SCAN+rVV10's orbitals, without self-consistency. The crystals' ionisation energies in HSE06, one-shot or self-consistent, against 9 from photoemission on oxides and GaN: 7% off on average (our mark is 10%), and 3 are too large in size; the changes between them are 71% off (mark 50%), and 24 of 27 go the right way. This missed our marks. A search with twice the effort, from another seed, found a lower form, by over 0.02 J/m², in 0 of 40 bare films that keep their phase. The largest gain was 0.00 J/m², or 0% of their mean surface energy. The records give the forms so found, but a film with no such start may have missed as much. One-shot gaps are wider than self-consistent ones by 10% in TiO2, 32% in CeO2, and within 5% of them in our other compounds that had both."], "members": [{"member": "TiO2", "r²SCAN+rVV10": 2.4, "one-shot HSE06": 4.0, "HSE06": 3.59}, {"member": "SnO2", "r²SCAN+rVV10": 1.33, "one-shot HSE06": 2.37}, {"member": "GeO2", "r²SCAN+rVV10": 2.23, "one-shot HSE06": 3.45}], "agreement": {"margin": 0.05, "all methods": {"on_each_member's_sign": {"agree": 3, "disagree": 0}, "on_each_pair's_order": {"agree": 3, "disagree": 0}}, "one-shot HSE06 against r²SCAN+rVV10": {"on_each_member's_sign": {"agree": 3, "disagree": 0}, "on_each_pair's_order": {"agree": 3, "disagree": 0}, "mean_difference": 1.29, "mean_absolute_difference_as_percent_of_the_mean_size": 64.8, "mean_absolute_difference_in_changes_between_members_as_percent_of_their_mean_size": 52.3}}}, {"quantity": "the crystal's ionisation energy through the film's faces, as their mean, in eV", "methods_and_checks": ["Single points, in VASP unless another code is named, on r²SCAN+rVV10 structures that the learned potential PET-MAD searched, at 0 K with static nuclei. One-shot HSE06 is HSE06's energy and levels on r²SCAN+rVV10's orbitals, without self-consistency. The crystals' ionisation energies in HSE06, one-shot or self-consistent, against 9 from photoemission on oxides and GaN: 7% off on average (our mark is 10%), and 3 are too large in size; the changes between them are 71% off (mark 50%), and 24 of 27 go the right way. This missed our marks. A search with twice the effort, from another seed, found a lower form, by over 0.02 J/m², in 0 of 40 bare films that keep their phase. The largest gain was 0.00 J/m², or 0% of their mean surface energy. The records give the forms so found, but a film with no such start may have missed as much. One-shot gaps are wider than self-consistent ones by 10% in TiO2, 32% in CeO2, and within 5% of them in our other compounds that had both."], "members": [{"member": "TiO2", "r²SCAN+rVV10": 6.89, "one-shot HSE06": 7.58, "HSE06": 7.6}, {"member": "SnO2", "r²SCAN+rVV10": 7.79, "one-shot HSE06": 8.66}, {"member": "GeO2", "r²SCAN+rVV10": 7.75, "one-shot HSE06": 8.65}], "agreement": {"margin": 0.05, "all methods": {"on_each_member's_sign": {"agree": 3, "disagree": 0}, "on_each_pair's_order": {"agree": 2, "disagree": 0, "too_close_to_tell": 1}}, "one-shot HSE06 against r²SCAN+rVV10": {"on_each_member's_sign": {"agree": 3, "disagree": 0}, "on_each_pair's_order": {"agree": 2, "disagree": 0, "too_close_to_tell": 1}, "mean_difference": 0.82, "mean_absolute_difference_as_percent_of_the_mean_size": 11.0, "mean_absolute_difference_in_changes_between_members_as_percent_of_their_mean_size": 23.3}}}, {"quantity": "the mean surface stress, in N/m", "methods_and_checks": ["Single points, in VASP unless another code is named, on r²SCAN+rVV10 structures that the learned potential PET-MAD searched, at 0 K with static nuclei. One-shot HSE06 is HSE06's energy and levels on r²SCAN+rVV10's orbitals, without self-consistency. It hasn't been checked against measurements. A search with twice the effort, from another seed, found a lower form, by over 0.02 J/m², in 0 of 40 bare films that keep their phase. The largest gain was 0.00 J/m², or 0% of their mean surface energy. The records give the forms so found, but a film with no such start may have missed as much."], "members": [{"member": "TiO2", "r²SCAN+rVV10": 0.25}, {"member": "SnO2", "r²SCAN+rVV10": 3.18}, {"member": "GeO2", "r²SCAN+rVV10": 0.59}]}]}